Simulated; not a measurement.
{"formula": "Sr2MnTeO6", "space_group": "P2_1/c", "property": "altermagnetism and spin splitting", "method": {"name": "r²SCAN+U (U = 1.7 eV on Mn)", "program": "dft", "known_error": "Its classing of a given order agreed with a second analysis for all 137 antiferromagnets in our tests, and r²SCAN overstated the largest splitting by 40% in the one metal that we set against photoemission (Yang et al., arXiv:2405.12575)."}, "notes": ["These values belong to the calculated collinear order, which may well not be the real one, and another order would have others.", "The remaining notes are on the crystal's structure and ground state.", "In our tests on oxides of divalent Mn or Ni, the gap in r²SCAN with a U was mostly too narrow, by up to 1.8 eV.", "r²SCAN+U can choose the wrong magnetic order, or give one to a crystal that really has none."], "values": {"is_altermagnet": true, "largest_spin_moment_within_a_sphere_μB": 4.19, "wave_type": "d", "mean_splitting_in_the_top_1_eV_of_filled_states_eV": 0.005, "mean_splitting_in_the_bottom_1_eV_of_empty_states_eV": 0.003, "largest_splitting_in_those_filled_states_eV": 0.031, "is_clearly_below_other_sorts_of_order": false, "best_other_order_less_best_altermagnet_meV_per_magnetic_atom": null}, "structure": {"cell": {"a": 5.704, "b": 5.691, "c": 9.842, "beta": 125.31}, "sites": [["Sr", "4e", 0.2541, 0.0224, 0.75], ["Mn", "2a", 0, 0, 0], ["Te", "2d", 0.5, 0, 0.5], ["O", "4e", 0.2035, 0.0099, 0.2633], ["O", "4e", 0.2678, 0.71, 0.0309], ["O", "4e", 0.3247, 0.2347, 0.0319]], "relaxed_in": "r²SCAN+U (U = 1.7 eV on Mn)", "starting_structure": "a calculated one from the Materials Project"}, "ground_state": {"method": "r²SCAN+U", "program": "dft", "energy_above_hull_meV_per_atom": 0, "magnetic_order": "antiferromagnetic"}, "notes_on_the_results": {"notes": ["In the calculated order, spins are opposed in 2/3 of the Mn–Mn pairs at 5.69 Å and in none at 8.03 Å. The real crystal's pattern can be another.", "It is an altermagnet, of d-wave type. No translation or inversion takes one spin's atoms to the other's, but a twofold screw rotation does. So the two spins' bands are split, with a sign that changes across two surfaces through Γ. Of the orders that were searched, the best that isn't an altermagnet came out no higher than it. That compares the best order of each sort on the structure and k-points of the search's rougher runs, and so leaves out what each gains by relaxing. The two oppose about the same shares of the near pairs of spins, so a list of orders by those shares may show them as one. An order that alternates from cell to cell is no altermagnet. For each of the 7 distinct ways to double the cell, the one that is most like this order was also run, with no atom moved from this order's own relaxed structure. The lowest of those, which alternates across the (1 1 −1) planes, lies within 0.5 meV per Mn of it, which is too close to rank.", "The splittings leave out spin–orbit coupling, and are between each band and the same band of the other spin at its k-point. A mean splitting is over a mesh of 251 k-points that is skewed to keep off the planes where symmetry allows no splitting. The largest splitting found in the top 1 eV of the filled states is 0.031 eV, between −0.61 and −0.58 eV from the valence top, at a point near k = (0.35, 0.14, −0.69). Bands are paired in order of energy, which understates a splitting where they cross. Here k is in the reciprocal axes of the conventional cell."]}, "run_times": {"this_property": ["r²SCAN+U single point with band energies (20 atoms, 150 k-points, bands at 125 k-points, spin-polarised): 36 s on 16 vCPUs (AMD EPYC).", "r²SCAN+U single point, 8 runs (spin-polarised): from 18 s (20 atoms, 96 k-points) to 36 s (40 atoms, 48 k-points) on 16 vCPUs (AMD EPYC), summing to 3.6 min.", "Together these used 68 vCPU-minutes."]}}